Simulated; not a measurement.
{"formula": "CrNiIr6", "space_group": "P4/mmm", "property": "optical response and colour of a metal", "method": {"name": "r²SCAN", "program": "dft", "known_error": "In our tests on 21 metals, its reflectance near 633 nm missed the measured one by 4 percentage points in the median, but by 19 to 28 in copper, TiN and AuAl₂, and in an earlier test by 38 in VN."}, "notes": ["The spectrum is that of independent particles, without local fields or spin–orbit coupling. The free electrons' damping isn't calculated, but taken as 0.1 eV. The transitions between bands are smeared by 0.1 eV, and their lifetimes, which would smooth peaks and dips, are left out.", "A reflectance is a flat surface's at normal incidence, and the colour is that of its mirror reflection in daylight. They and ε are means over polarisations. The film is free-standing and has that mean ε, and the sunlight is AM1.5G. The sphere is far smaller than the wavelength, and a value for a range is a mean over photon energy.", "These are the figures of the magnetic order that is given, and can change much with that order. The plasma energy and colour can be far off if the moments are false.", "The lowest plasmon is taken as the first energy at which ε₁ rises through zero with an ε₂ under 2, or under 5 if that zero is sharp.", "The remaining notes are on the crystal's structure and ground state.", "r²SCAN puts the magnetic metals Cr, Fe and Co too low in energy beside many of their compounds, so one that has been made can seem unstable, most of all where that element is among its competing phases.", "r²SCAN can give a metal moments that are too large, or that the real one lacks, and can choose the wrong order."], "values": {"unscreened_plasma_energy_of_free_electrons_eV": 6.64, "least_unscreened_plasma_energy_over_polarisations_eV": 6.36, "polarisation_of_plasmon_and_onset": "none, as they are those of the mean ε", "lowest_plasmon_eV": null, "interband_onset_eV": null, "reflectance_percent": {"450 nm": 72, "550 nm": 68, "633 nm": 70, "650 nm": 70}, "permittivity_at_633_nm": {"ε1": -13, "ε2": 39}, "interband_ε2": {"0.5 eV": 124, "0.75 eV": 86, "1 eV": 56, "1.25 eV": 49, "1.5 eV": 46, "2 eV": 38, "3 eV": 22, "5 eV": 7.4}, "plasmonic_quality_−ε1/ε2_at_633_nm": 0.34, "colour_CIELAB": {"L*": 87, "a*": 1, "b*": -2, "C*": 2}, "sunlight_absorbed_by_an_opaque_piece_percent": 26, "daylight_through_a_10_nm_film_percent": 9, "width_of_hyperbolic_range_eV": 0.0, "absorption_of_a_small_sphere_in_water_um2_per_um3": {"400 to 700 nm": 7.4, "700 to 1350 nm": 2.6}, "mean_interband_ε2_from_800_to_2500_nm": 67}, "structure": {"cell": {"a": 5.368, "c": 3.787}, "sites": [["Cr", "1a", 0, 0, 0], ["Ni", "1c", 0.5, 0.5, 0], ["Ir", "2f", 0, 0.5, 0], ["Ir", "4k", 0.2506, 0.2506, 0.5]], "relaxed_in": "r²SCAN", "starting_structure": "a calculated one from the Alexandria database"}, "ground_state": {"method": "r²SCAN", "program": "dft", "energy_above_hull_meV_per_atom": 40, "magnetic_order": "ferrimagnetic"}, "notes_on_the_results": {"notes": ["The free electrons' plasma energy is 6.64 eV (6.8 across c and 6.4 along c). The mean ε₁ first rises through zero at 8.28 eV, but with an ε₂ of 3.7 that is too damped to count as a plasmon. With such a loss a zero counts only if its width is under a fifth of its energy, and this one's width is 6.09 eV. The mean ε has no plasmon up to 24 eV.", "The mean ε₂ of the transitions between bands is already over 1 at 0.3 eV, the lowest energy that is looked at, so no onset is given.", "The absorption of a small sphere of it in water has no strong, clear peak between 0.5 and 5 eV, but rises to 57 μm² per μm³ by 5 eV. The sphere's plasmon needs ε₁ near −3.5 and a small ε₂."]}, "run_times": {"this_property": ["r²SCAN single point with independent-particle optics (8 atoms, 784 k-points, 392-point k-mesh for the optics, 147 bands, k·p interpolation between the k-points, spin-polarised): 3.6 min on 4 vCPUs (AMD EPYC)."]}}